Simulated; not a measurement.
{"formula": "BaPd(PO4)2", "space_group": "C2/m", "property": "point defect", "of": {"defect": "C on O's site", "site": ["O", "8j", 0.0098, 0.2577, 0.3118]}, "method": {"name": "r²SCAN supercell at one k-point, searched from several starting structures in PBEsol, corrected for its size, and set against HSE06's band edges", "program": "VASP 6.6.1, with our DFT code for the band edges and the permittivity, and pydefect 0.10.1 for the correction", "known_error": "Twenty-four acceptors' levels were 0.26 eV from measured ones on average, and mostly too deep; formation energies were 0.5 eV off for Schottky and Frenkel pairs, nearly all in halides, and a like calculation of neutral oxygen vacancies was 0.8 eV off."}, "notes": ["Only the nearest neighbours are listed, so longer bonds may be left out.", "The remaining notes are on the crystal's structure and ground state.", "In our tests on compounds of Rh, Ir, Pd, Pt or Au with oxygen or a halogen, the gap in r²SCAN was typically 30 to 50% narrower than HSE06's, which may itself be too wide."], "caution": "Some of these results are doubtful; see the notes after them.", "values": {"stable_charges": null, "transition_levels": null, "formation_energy_with_fermi_level_at_valence_band_top_eV": null, "formation_energy_with_fermi_level_in_mid_gap_eV": null}, "structure": {"cell": {"a": 7.972, "b": 5.216, "c": 7.779, "beta": 95.59}, "sites": [["Ba", "2a", 0, 0, 0], ["Pd", "2c", 0, 0, 0.5], ["P", "4i", 0.3747, 0, 0.6963], ["O", "4i", 0.2471, 0, 0.5371], ["O", "4i", 0.3152, 0, 0.8753], ["O", "8j", 0.0098, 0.2577, 0.3118]], "relaxed_in": "r²SCAN", "starting_structure": "a calculated one from the Open Quantum Materials Database"}, "ground_state": {"method": "r²SCAN", "program": "our DFT code", "energy_above_hull_meV_per_atom": 2, "magnetic_order": "none"}, "notes_on_the_results": {"notes": ["Charges from +2 to −2 were calculated, in a supercell of 96 atoms whose images lie 10.6 Å apart. There, at one mean-value k-point, away from Γ, VASP relaxed 18 defect structures with PBEsol, and then, with r²SCAN, the best at each charge that the defect held. A relaxation stops, often at its first step in the second functional, once it is predicted to gain under 4 meV more in the first or 8 meV in the second, and that gain is counted. One that runs out of steps may have up to 50 meV left. The size correction (after Kumagai and Oba) uses a static permittivity of 7.2 to 12.8 by axis. Of two sites it is on the one that is lowest at a charge of −2, by 1.83 eV in PBEsol. Its other charges were started only there, and on another site its levels may differ.", "The band edges are HSE06's, by our DFT code, 2.6 eV apart. Aligned by the mean electrostatic potential, HSE06's valence-band top lies 1.03 eV below r²SCAN's, and its conduction-band bottom 0.32 eV above r²SCAN's, whose gap is 1.25 eV with the supercell's settings. Unless it is said below, a deep level stays put while those edges move, so its depth changes by that edge's shift.", "The defect's levels aren't settled, since at a charge of −2 a run didn't finish or didn't settle.", "The study goes on without counting those runs of the defect, so none of the numbers below is settled. That leaves no calculated state at a charge of −2, though one there may be stable. It may lie far lower, so any formation energy below may be far too high, and any charge beyond those that were calculated is a guess. As the Fermi level rises through the gap, the defect's charge goes from +2 to +1, then 0. (+2/+1) lies 0.90 eV above the valence-band top and 1.70 eV below the conduction-band bottom. (+1/0) lies 2.10 eV above the valence-band top and 0.50 eV below the conduction-band bottom. But one of the defect's orbitals is on the border between those that move with their band edge and those that don't, which leaves its donor level, its acceptor level, its deepest level and its level (+2/+1) unsettled.", "At a charge of 0, it has 1 O at 1.20 Å and 1 Pd at 1.98 Å, where O had 1 P at 1.57 Å and 1 Pd at 1.99 Å (of which 1 P is now 1.82 Å away), and lies 0.4 Å off the site, and one O atom has moved 2.5 Å off its site. At a charge of +1, with one unpaired electron and 64% of the atoms' spin on one Pd, it has 1 O at 1.20 Å and 1 Pd at 1.97 Å, where O had 1 P at 1.57 Å and 1 Pd at 1.99 Å (of which 1 P is now 1.82 Å away), and lies 0.4 Å off the site, and one O atom has moved 2.5 Å off its site. At a charge of +2, it has 1 O at 1.20 Å and 1 Pd at 1.97 Å, where O had 1 P at 1.57 Å and 1 Pd at 1.99 Å (of which 1 P is now 1.82 Å away), and lies 0.4 Å off the site, and one O atom has moved 2.5 Å off its site.", "Formation energy, not settled: 8.45 eV with the Fermi level in mid-gap (6.24 eV at the valence-band top and 9.24 eV at the conduction-band bottom), with chemical potentials, counted from the elements at 0 K, of −4.07 eV for C and −0.01 eV for O, in equilibrium with solid BaPdP₂O₇ from the Materials Project and solid CO₂ from the Materials Project. By these energies the crystal can't form from O₂ at 1000 K and 1 bar (−1.10 eV for O), so the growth that needs the least of that gas is taken, whether or not it is the best.", "At a charge of +2 the defect can capture an electron from the conduction-band bottom, which frees 1.70 eV. Its luminescence isn't settled, since its level (+2/+1) turns on whether one of its orbitals moves with a band edge, which is in doubt, so these numbers are only for information. The atoms then move, by 3.9 amu^½ Å in mass-weighted distance, and give 0.86 eV to phonons, so the emission peaks at 0.85 eV. Of that relaxation, 0.13 eV is the correction for the cell's size, mostly for the ions' polarisation beyond it. The motion and its forces are only those within the cell. By the forces that set off that motion, the phonons' mean energy is 66 meV, and so the Huang–Rhys factor is 13. That makes the band 0.56 eV wide at half its height in the cold, and 0.60 eV at 300 K. The two states' parabolas cross 0.21 eV up, which is the classical barrier to capture without light. Any error in HSE06's gap passes into these energies.", "At a charge of −2 at least one starting structure didn't settle, or rearranged the whole cell, and is left out. It didn't settle on every site, so a lower one may have been missed. This method has missed carriers that trap themselves on low-spin Co in its oxides, so it may miss one on Pd here, and a level near a band edge may in truth be deeper."]}, "run_times": {"this_property": ["Our DFT code, r²SCAN single point (12 atoms, 64 k-points): 9 s on 4 vCPUs (Intel Xeon).", "Our DFT code, HSE06 single point with band energies (12 atoms, 108 k-points, bands at 9 k-points): 4.3 min on 16 vCPUs (Intel Xeon).", "Our DFT code, r²SCAN single point with band energies (12 atoms, 108 k-points, bands at 4 k-points): 15 s on 4 vCPUs (Intel Xeon).", "Our DFT code, r²SCAN DFPT Γ-point phonons, permittivity and Born charges with their ground state (12 atoms, 96 k-points, further k-points of its own for the field's response): 31 s on 16 vCPUs (Intel Xeon).", "pydefect, finite-size charge corrections, 16 runs: 2 to 4 s each on 4 vCPUs, summing to 40 s.", "Its runs, timed or not, include those on the perfect crystal, and any on an element, but not those behind its hull of competing phases."]}}